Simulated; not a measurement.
{"formula": "Mg3Sn5", "space_group": "Cmmm", "property": "optical response and colour of a metal", "method": {"name": "r²SCAN", "program": "dft", "known_error": "In our tests on 21 metals, its reflectance near 633 nm missed the measured one by 4 percentage points in the median, but by 19 to 28 in copper, TiN and AuAl₂, and in an earlier test by 38 in VN."}, "notes": ["The spectrum is that of independent particles, without local fields or spin–orbit coupling. The free electrons' damping isn't calculated, but taken as 0.1 eV. The transitions between bands are smeared by 0.1 eV, and their lifetimes, which would smooth peaks and dips, are left out.", "A reflectance is a flat surface's at normal incidence, and the colour is that of its mirror reflection in daylight. They and ε are means over polarisations. The film is free-standing and has that mean ε, and the sunlight is AM1.5G. The sphere is far smaller than the wavelength, and a value for a range is a mean over photon energy.", "The lowest plasmon is taken as the first energy at which ε₁ rises through zero with an ε₂ under 2, or under 5 if that zero is sharp. The strongest peak of energy loss can lie far higher. Over 8 eV ε₁ often grazes zero, so the plasmon can be many eV wide, and another zero could have counted. Its energy hasn't been tested against measurement.", "The remaining notes are on the crystal's structure and ground state.", "r²SCAN puts grey tin, the reference for Sn, about 0.1 eV per atom too far below white tin, the metal (against the real difference in Mehl et al., arXiv:2010.07168). So a metal's formation energy can be about 0.1 eV too high for each Sn atom, as our fit to measured intermetallics also finds, with a wide scatter. That changes its energy above the hull only where elemental Sn is a competing phase."], "values": {"unscreened_plasma_energy_of_free_electrons_eV": 7.14, "least_unscreened_plasma_energy_over_polarisations_eV": 6.38, "polarisation_of_plasmon_and_onset": "along c", "lowest_plasmon_eV": 13.13, "interband_onset_eV": null, "reflectance_percent": {"450 nm": 80, "550 nm": 79, "633 nm": 82, "650 nm": 83}, "permittivity_at_633_nm": {"ε1": -31, "ε2": 21}, "interband_ε2": {"0.5 eV": 134, "0.75 eV": 89, "1 eV": 65, "1.25 eV": 46, "1.5 eV": 40, "2 eV": 20, "3 eV": 9.8, "5 eV": 2.5}, "plasmonic_quality_−ε1/ε2_at_633_nm": 1.4, "colour_CIELAB": {"L*": 92, "a*": 2, "b*": 1, "C*": 2}, "sunlight_absorbed_by_an_opaque_piece_percent": 17, "daylight_through_a_10_nm_film_percent": 15, "width_of_hyperbolic_range_eV": 0.0, "absorption_of_a_small_sphere_in_water_um2_per_um3": {"400 to 700 nm": 7.7, "700 to 1350 nm": 1.6}, "mean_interband_ε2_from_800_to_2500_nm": 69}, "structure": {"cell": {"a": 8.387, "b": 9.208, "c": 5.101}, "sites": [["Mg", "2a", 0, 0, 0], ["Mg", "4h", 0.3057, 0, 0.5], ["Sn", "2b", 0.5, 0, 0], ["Sn", "4e", 0.25, 0.25, 0], ["Sn", "4j", 0, 0.1884, 0.5]], "relaxed_in": "r²SCAN", "starting_structure": "a calculated one from the Alexandria database"}, "ground_state": {"method": "r²SCAN", "program": "dft", "energy_above_hull_meV_per_atom": 151, "magnetic_order": "none"}, "notes_on_the_results": {"notes": ["The free electrons' plasma energy is 7.14 eV (7.3 along a, 6.4 along b and 7.7 along c). The plasmon is given for light polarised along c, where the crystal conducts best. With the transitions between bands, the lowest plasmon lies at 13.13 eV, where that polarisation's ε₁ rises through zero and ε₂, with the free electrons' part, is 0.14.", "For light polarised along c, the ε₂ of the transitions between bands is already over 1 at 0.3 eV, the lowest energy that is looked at, so no onset is given. A clear window, in which it stays under 1 just above the plasmon, is looked for only where the plasmon lies under 5 eV.", "At 633 nm, depending on the polarisation, it reflects 81% along a, 79% along b and 86% along c, a contrast of 7 points.", "The absorption of a small sphere of it in water has no strong, clear peak between 0.5 and 5 eV, but rises to 77 μm² per μm³ by 5 eV. The sphere's plasmon needs ε₁ near −3.5 and a small ε₂."]}, "run_times": {"this_property": ["r²SCAN single point with independent-particle optics (8 atoms, 320 k-points, 80-point k-mesh for the optics, 107 bands, k·p interpolation between the k-points): 80 s on 4 vCPUs (AMD EPYC)."]}}